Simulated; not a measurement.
{"formula": "La3Y3MgS8", "space_group": "R-3m", "property": "plasma frequency and Fermi velocity", "method": {"name": "r²SCAN", "program": "The DFT code and BoltzTraP2 26.3.1", "known_error": "In our tests on 28 metals, its plasma frequencies missed the measured ones by 13% in the median and were mostly too high, most of all in the magnets Fe and FeSn, at 1.7 and 2.6 times the measured."}, "notes": ["BoltzTraP2 interpolated the bands from 489 irreducible k-points. The sums over the Fermi surface are at 300 K, without spin–orbit coupling. The plasma frequency is Drude's, unscreened. All electrons are taken to have one mean free path λ, which isn't calculated. Correlations that make electrons heavier are left out."], "structure": {"cell": {"a": 7.928, "c": 20.005}, "sites": [["La", "9d", 0.5, 0, 0.5], ["Y", "9e", 0.5, 0, 0], ["Mg", "3a", 0, 0, 0], ["S", "6c", 0, 0, 0.2567], ["S", "18h", 0.1618, 0.8382, 0.0747]], "relaxed_in": "r²SCAN", "starting_structure": "a calculated one from the Alexandria database"}, "values": {"plasma_frequency_eV": 3.97, "rms_fermi_velocity_1e5_m_per_s": 7.38, "resistivity_times_mean_free_path_1e-16_ohm_m2": 23.9, "lowest_plasma_frequency_eV": 3.91, "highest_plasma_frequency_eV": 4.0, "resistivity_times_mean_free_path_along_best_axis_1e-16_ohm_m2": 23.7, "resistivity_times_mean_free_path_along_worst_axis_1e-16_ohm_m2": 24.3}, "ground_state": {"method": "r²SCAN", "program": "dft", "energy_above_hull_meV_per_atom": 26, "magnetic_order": "none"}, "notes_on_the_results": {"notes": ["The plasma frequency is 4.00 eV in the ab plane and 3.91 along c, with a root mean square of 3.97. On their own k-mesh, these sums have 0.27 states per eV and atom at the Fermi level.", "The resistivity times λ is 23.7 × 10⁻¹⁶ Ω m² in the ab plane and 24.3 along c, with a harmonic mean of 23.9."]}, "run_times": {"this_property": ["r²SCAN single point with band energies, 7 runs (15 atoms, 5×5×5 k-mesh): from 9 s (bands at 32 k-points) to 35 s (bands at 489 k-points) on 16 vCPUs (AMD EPYC), summing to 2.5 min.", "BoltzTraP2, band interpolation and Boltzmann transport, 4 runs (15 atoms, 6 bands): from 4 s (80 irreducible k-points) to 5 s (189 irreducible k-points) on 4 vCPUs (AMD EPYC), summing to 18 s.", "Together these used 40 vCPU-minutes."]}}